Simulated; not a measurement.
{"formula": "KCoCrSe3", "space_group": "P2_1/m", "property": "Bader charges", "method": {"name": "r²SCAN, with Bader's analysis of the density", "program": "our DFT code", "known_error": "In our tests on over 100 crystals, our DFT code's and VASP's mean charges of an element differed by 0.01 e in the median, and by about 0.3 e at most, in perchlorates, where our DFT code's match a calculation with all the electrons."}, "notes": ["Sites are numbered by element in the order of the structure's list, and are given only where an element's atoms differ by 0.05 e or more.", "A Bader charge is not an oxidation state: in a salt it's usually smaller, and in an alloy it also counts how the atoms share the space.", "Our own script averages the atoms' charges, and gives any maximum of the density on a bond between two like atoms of a non-metal or metalloid to those atoms.", "The remaining notes are on the crystal's structure and ground state.", "r²SCAN's large moments can open a gap in a chalcogenide or pnictide of Fe, Co or Ni that is really a metal, as FeSe is, though a real gap may also be over twice as wide.", "r²SCAN can choose the wrong magnetic order, or give one to a crystal that really has none."], "structure": {"cell": {"a": 8.58, "b": 3.831, "c": 9.462, "beta": 111.3}, "sites": [["K", "2e", 0.2173, 0.25, 0.2418], ["Co", "2e", 0.0781, 0.25, 0.6038], ["Cr", "2e", 0.6694, 0.25, 0.1414], ["Se", "2e", 0.1299, 0.25, 0.8655], ["Se", "2e", 0.5285, 0.25, 0.858], ["Se", "2e", 0.7803, 0.25, 0.449]], "relaxed_in": "r²SCAN", "starting_structure": "a calculated one from the Alexandria database"}, "values": {"mean_charges_e": {"K": 0.82, "Co": 0.68, "Cr": 1.27, "Se": -0.92}, "charges_of_unlike_sites_e": {"Se1": -0.97, "Se2": -0.91, "Se3": -0.89}, "mean_basin_volumes_Å3": {"K": 21.7, "Co": 12.8, "Cr": 11.0, "Se": 32.1}}, "ground_state": {"method": "r²SCAN", "program": "our DFT code", "energy_above_hull_meV_per_atom": 4, "magnetic_order": "antiferromagnetic"}, "notes_on_the_results": {"notes": ["The basins leave out 2% of the cell, where the density is under 0.001 electrons per bohr³."]}, "run_times": {"this_property": ["Our DFT code, r²SCAN single point with Bader charges (24 atoms, 168 k-points, spin-polarised): 2.5 min on 16 vCPUs (Intel Xeon)."]}}